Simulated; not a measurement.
{"formula": "GaAl3N4", "space_group": "P-43m", "property": "point defect", "of": {"defect": "Si on Al's site"}, "method": {"name": "HSE06 supercell at one k-point, with the atoms held where r²SCAN left them after a search in PBEsol, and corrected for its size", "program": "VASP 6.6.1, with our DFT code for the band gap and the permittivities, and pydefect 0.10.1 for the correction", "known_error": "Twenty donors' levels were 0.13 eV from measured ones on average, but the eight deeper than 0.1 eV were 0.3 off and the worst 1.2."}, "notes": ["Charges from +1 to −1 were calculated, in a supercell of 72 atoms whose images lie 9.8 Å apart. There, at one mean-value k-point, away from Γ, VASP relaxed seven defect structures with PBEsol, and then, with r²SCAN, the best at each charge that the defect held. A relaxation stops, often at its first step in the second functional, once it is predicted to gain under 4 meV more in the first or 8 meV in the second, and that gain is counted. One that runs out of steps may have up to 50 meV left. The size correction (after Kumagai and Oba) uses a static permittivity of 8.4.", "Only the nearest neighbours are listed, so longer bonds may be left out.", "The remaining notes are on the crystal's structure and ground state.", "The gap in r²SCAN is typically 20 to 30% too narrow, by our tests."], "caution": "Some of these results are doubtful; see the notes after them.", "values": {"host_band_gap_eV": 4.63, "stable_charges": [1, 0], "transition_levels": [{"charges": "+1/0", "above_valence_band_eV": 4.53, "below_conduction_band_eV": 0.1, "kind": "shallow donor"}]}, "structure": {"cell": {"a": 4.401}, "sites": [["Ga", "1a", 0, 0, 0], ["Al", "3c", 0, 0.5, 0.5], ["N", "4e", 0.2555, 0.2555, 0.2555]], "relaxed_in": "r²SCAN", "starting_structure": "a calculated one from the Open Quantum Materials Database"}, "ground_state": {"method": "r²SCAN", "program": "our DFT code", "energy_above_hull_meV_per_atom": 20, "magnetic_order": "none"}, "notes_on_the_results": {"notes": ["VASP then ran HSE06 on two of the defect's structures and on the perfect cell, with the atoms held. Those are the states that were stable in r²SCAN or might become so, and the hybrid hasn't tested any other charge. The valence-band top is the perfect cell's highest level, moved by r²SCAN's step from its k-point to the true top, and the gap of 4.6 eV is HSE06's by our DFT code.", "As the Fermi level rises through the gap, the defect's charge goes from +1 to 0. (+1/0) is shallow: no deeper state of its electron was found, and a hydrogen-like model with a calculated band mass of 0.54 free-electron masses binds it by roughly 0.1 eV. No negative state was found to be stable in the gap.", "Counting from the valence-band top, the study from r²SCAN's energies, in the same gap, has (+1/0) shallow, about 0.1 eV from the conduction-band bottom by a hydrogen-like model.", "At a charge of +1, it has 4 N at 1.78 Å, where Al had 4 N at 1.89 Å.", "In HSE06 some of the charge is in a band at a charge of 0, so that state is left out.", "These further numbers aren't settled. A state at a charge of 0 isn't counted, since some of the charge is in a band. If it is counted, then by HSE06's own states, at +1 and 0, (+1/0) lies 0.16 eV inside the conduction band. The energy of so spread an electron depends on the cell. At its one k-point, the perfect crystal's lowest empty level lies 0.71 eV above the conduction-band bottom, and the electron gains up to 0.17 eV by exchange with itself.", "A shallow level's depth isn't the hybrid's own, since the model takes its mass and permittivity from the study in r²SCAN. HSE06 often makes so wide a gap too narrow, by a few tenths of an eV or, in the widest, by over 2 eV, so levels may lie further from one edge or both than is given, and one just inside the true gap may be missed.", "The remaining notes are on the crystal's structure and ground state.", "Another structure of this formula, one from Alexandria in space group Pmn2_1, lies 18 meV per atom below the crystal."]}, "run_times": {"this_property": ["Our DFT code, r²SCAN single point (8 atoms, 5×5×5 k-mesh): 5 s on 4 vCPUs (AMD EPYC).", "Our DFT code, HSE06 single point with band energies (8 atoms, 54 k-points, bands at 1 k-point): 8 s on 16 vCPUs (AMD EPYC).", "Our DFT code, r²SCAN single point with band energies (8 atoms, 256 k-points, bands at 4 k-points): 6 s on 4 vCPUs (AMD EPYC).", "Our DFT code, r²SCAN DFPT Γ-point phonons, permittivity and Born charges with their ground state (8 atoms, 5×5×5 k-mesh, further k-points of its own for the field's response): 20 s on 4 vCPUs (AMD EPYC).", "pydefect, finite-size charge corrections, 10 runs: 3 to 4 s each on 4 vCPUs (Intel Xeon), summing to 33 s.", "Its runs, timed or not, include those on the perfect crystal, and the semilocal search for the defect's structures."]}}